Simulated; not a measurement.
{"material": "amorphous Y₂O₃ on GaAs", "family": "amorphous insulators on silicon, germanium and other cubic channels", "design": {"channel": "GaAs", "host": "Y", "guest": null, "share": 0.2, "nitrogen": 0}, "what": "one periodic stack of amorphous Y₂O₃ and GaAs(001), with two interfaces", "formula": "Ga48Y50As40O87", "method": "A stack is periodic, with two abrupt interfaces on GaAs(001), and has no native oxide, interlayer, hydrogen or fixed charge. Both of the channel's faces end in Ga. The insulator has just enough extra anions to take the electrons of the faces' cut bonds. The insulator was melted and quenched between the faces by the learned potential PET-MAD, with every mass set to 25 u, under restraints that keep the channel whole, its back bonds free of anions, the anions apart and the film unpolarised. Then r²SCAN relaxed it for up to about eight steps at one k-point, with the channel's inner planes held, and lined up the two sides by the potentials at their atoms. The insulator's edges are medians over 6 cells of the glass alone, which PET-MAD quenched and r²SCAN relaxed. They are from PBE0 with 1/ε∞ of exact exchange, in one snapshot of PET-MAD's zero-point and 300 K vibrations. The channel's edges are HSE06's at r²SCAN's lattice, with the valence edge raised as spin–orbit coupling raises r²SCAN's. The code is our DFT code, but for the channel's lattice and spin–orbit shift and the glass's ε∞, which are VASP's.", "check_against_measurements": {"summary": "This method failed its check, against internal photoemission from one group on 12 channels and photoemission from seven groups on silicon. Between channels, a change in the insulator's conduction edge over the channel's valence edge was 0.68 eV off (root mean square), where 0.5 was allowed and predicting no change gives 0.70. A change of insulator was 0.69 eV off for electrons, against 0.64, and 0.87 for holes, against 0.92. Without silica, both were about twice as far off as predicting no change. Against internal photoemission, the conduction edges of insulators other than silica lay 0.5 eV too low on silicon, on average, and 0.5 eV too high on germanium. Barriers for holes were 0.7 eV too high on average, and Al₂O₃'s and HfO₂'s on silicon 0.9 to 2.3 eV too high. Nine of the alloy channels weren't compared, SiGe among them. The channel's gap, which the barrier for electrons subtracts, is unchecked, as are the density, the permittivity and the bonds.", "properties": {}}, "caveats": ["The potential feels no long-range field, and it sets where the ions near the interface end up, and so the interface's dipole. Melting eight pairs again in r²SCAN moved their mean barriers by up to 0.7 eV, and the standard errors leave that out.", "A stack has a gap if r²SCAN gives it over 0.3 eV at its one k-point. The others are averaged in, and the mean is unsound if they are the majority.", "By our own rule, a cell is partly crystallised if its cations' strongest Bragg peak is over half a perfect crystal's. Glassy ones have 0.15 to 0.4 of it, and some lie between.", "The hybrid's gaps of these glasses can miss those of real films by about 2 eV either way. Silica's is 9.9 eV against a measured 8.9 (Afanas'ev and Stesmans, 2000)."], "this_stack": {"electron_barrier_ev": 1.649, "hole_barrier_ev": 2.583, "r2scan_gap_at_one_k_point_ev": 1.699}, "mean_of_all_stacks": {"electron_barrier_ev": 1.771, "hole_barrier_ev": 2.461, "percent_with_a_gap": 100.0}, "partly_crystallised": false, "strongest_bragg_peak_of_the_cations": 0.16, "mean_atom_of_the_channel_faces": {"bonds_to_insulator_anions": 2.0, "bonds_to_insulator_cations": 0.0, "bonds_along_the_face": 0.0, "share_with_under_four_bonds": 0.062}, "largest_force_left_ev_angstrom": 0.065, "quench_ps": 13.8, "structure_from_learned_potential": {"lattice_angstrom": [[11.336, 0.0, 0.0], [0.0, 11.336, 0.0], [0.0, 0.0, 32.81]], "sites_fractional": [["Ga", 0.9963, 0.9898, 0.4333], ["Ga", 0.2857, 0.284, 0.4373], ["Ga", 0.0293, 0.5043, 0.4346], ["Ga", 0.2177, 0.732, 0.4346], ["Ga", 0.5193, 0.0161, 0.4252], ["Ga", 0.7486, 0.2063, 0.4446], ["Ga", 0.4874, 0.4991, 0.4264], ["Ga", 0.7845, 0.7622, 0.4388], ["As", 0.1383, 0.374, 0.39], ["As", 0.3783, 0.1363, 0.3893], ["As", 0.1274, 0.8764, 0.3894], ["As", 0.3662, 0.633, 0.388], ["As", 0.638, 0.3704, 0.3958], ["As", 0.8803, 0.1273, 0.3913], ["As", 0.6358, 0.8655, 0.3915], ["As", 0.8828, 0.6199, 0.393], ["Ga", 0.0032, 0.2529, 0.3468], ["Ga", 0.2545, 0.0044, 0.3463], ["Ga", 0.9992, 0.7491, 0.3465], ["Ga", 0.2504, 0.5024, 0.3445], ["Ga", 0.509, 0.2576, 0.3471], ["Ga", 0.753, 0.9995, 0.347], ["Ga", 0.5023, 0.7522, 0.3462], ["Ga", 0.7514, 0.4982, 0.3486], ["As", 0.125, 0.125, 0.3023], ["As", 0.375, 0.375, 0.3023], ["As", 0.125, 0.625, 0.3023], ["As", 0.375, 0.875, 0.3023], ["As", 0.625, 0.125, 0.3023], ["As", 0.875, 0.375, 0.3023], ["As", 0.625, 0.625, 0.3023], ["As", 0.875, 0.875, 0.3023], ["Ga", 0.0, 0.0, 0.2591], ["Ga", 0.25, 0.25, 0.2591], ["Ga", 0.0, 0.5, 0.2591], ["Ga", 0.25, 0.75, 0.2591], ["Ga", 0.5, 0.0, 0.2591], ["Ga", 0.75, 0.25, 0.2591], ["Ga", 0.5, 0.5, 0.2591], ["Ga", 0.75, 0.75, 0.2591], ["As", 0.125, 0.375, 0.216], ["As", 0.375, 0.125, 0.216], ["As", 0.125, 0.875, 0.216], ["As", 0.375, 0.625, 0.216], ["As", 0.625, 0.375, 0.216], ["As", 0.875, 0.125, 0.216], ["As", 0.625, 0.875, 0.216], ["As", 0.875, 0.625, 0.216], ["Ga", 0.0, 0.25, 0.1728], ["Ga", 0.25, 0.0, 0.1728], ["Ga", 0.0, 0.75, 0.1728], ["Ga", 0.25, 0.5, 0.1728], ["Ga", 0.5, 0.25, 0.1728], ["Ga", 0.75, 0.0, 0.1728], ["Ga", 0.5, 0.75, 0.1728], ["Ga", 0.75, 0.5, 0.1728], ["As", 0.125, 0.125, 0.1296], ["As", 0.375, 0.375, 0.1296], ["As", 0.125, 0.625, 0.1296], ["As", 0.375, 0.875, 0.1296], ["As", 0.625, 0.125, 0.1296], ["As", 0.875, 0.375, 0.1296], ["As", 0.625, 0.625, 0.1296], ["As", 0.875, 0.875, 0.1296], ["Ga", 0.0021, 0.9962, 0.0838], ["Ga", 0.2452, 0.2538, 0.0855], ["Ga", 0.9993, 0.5035, 0.0844], ["Ga", 0.248, 0.7526, 0.0834], ["Ga", 0.492, 0.0061, 0.088], ["Ga", 0.744, 0.256, 0.0871], ["Ga", 0.496, 0.5006, 0.0844], ["Ga", 0.756, 0.7468, 0.0857], ["As", 0.1471, 0.3995, 0.0421], ["As", 0.3597, 0.1139, 0.0418], ["As", 0.127, 0.8678, 0.0321], ["As", 0.3783, 0.6328, 0.0385], ["As", 0.6122, 0.369, 0.04], ["As", 0.8706, 0.1305, 0.0454], ["As", 0.6279, 0.8865, 0.0493], ["As", 0.8647, 0.6171, 0.0378], ["Ga", 0.996, 0.2784, 0.0151], ["Ga", 0.2915, 0.961, 0.9886], ["Ga", 0.0116, 0.7138, 0.9925], ["Ga", 0.2601, 0.5564, 0.9796], ["Ga", 0.4867, 0.2324, 0.9993], ["Ga", 0.7103, 0.0365, 0.0056], ["Ga", 0.5165, 0.7685, 0.0034], ["Ga", 0.7471, 0.466, 0.9926], ["O", 0.5212, 0.7174, 0.6143], ["Y", 0.6357, 0.6322, 0.6606], ["O", 0.1097, 0.6021, 0.9612], ["O", 0.8872, 0.883, 0.4517], ["O", 0.9264, 0.5194, 0.8829], ["O", 0.8301, 0.0351, 0.8815], ["O", 0.6297, 0.1829, 0.803], ["Y", 0.9417, 0.6385, 0.6065], ["O", 0.2848, 0.3552, 0.7118], ["Y", 0.7613, 0.0806, 0.7543], ["O", 0.2762, 0.7358, 0.6292], ["O", 0.7674, 0.6982, 0.7078], ["O", 0.9981, 0.7626, 0.6632], ["O", 0.7795, 0.7126, 0.4924], ["O", 0.2996, 0.0319, 0.9357], ["Y", 0.9048, 0.9216, 0.8387], ["O", 0.7933, 0.9794, 0.9627], ["O", 0.2042, 0.2115, 0.478], ["O", 0.5553, 0.593, 0.881], ["O", 0.4679, 0.218, 0.6589], ["Y", 0.4301, 0.221, 0.5882], ["O", 0.6963, 0.2712, 0.7204], ["O", 0.1708, 0.5218, 0.5836], ["Y", 0.974, 0.6048, 0.7081], ["O", 0.9725, 0.4294, 0.4809], ["O", 0.3936, 0.3916, 0.4587], ["Y", 0.5464, 0.8821, 0.8304], ["O", 0.7009, 0.4655, 0.939], ["O", 0.6557, 0.3882, 0.8546], ["O", 0.5057, 0.8716, 0.5448], ["O", 0.2407, 0.2302, 0.6084], ["O", 0.5261, 0.5985, 0.4698], ["O", 0.4527, 0.5426, 0.6739], ["O", 0.5846, 0.8839, 0.8968], ["O", 0.1321, 0.6104, 0.4597], ["Y", 0.7531, 0.8237, 0.9291], ["O", 0.0871, 0.0809, 0.8987], ["Y", 0.127, 0.062, 0.5939], ["Y", 0.0221, 0.6897, 0.89], ["O", 0.9389, 0.4332, 0.7383], ["Y", 0.4541, 0.7206, 0.9135], ["O", 0.62, 0.1129, 0.4559], ["O", 0.6648, 0.4424, 0.5255], ["O", 0.1679, 0.631, 0.7173], ["Y", 0.5752, 0.0538, 0.519], ["Y", 0.8262, 0.5313, 0.5114], ["O", 0.7676, 0.9819, 0.6252], ["O", 0.5881, 0.1135, 0.9779], ["Y", 0.1716, 0.6364, 0.5275], ["O", 0.8599, 0.4865, 0.5738], ["Y", 0.4468, 0.2077, 0.8337], ["O", 0.4093, 0.8564, 0.9702], ["Y", 0.4844, 0.5889, 0.8162], ["O", 0.0698, 0.2721, 0.6684], ["Y", 0.9151, 0.8722, 0.5193], ["O", 0.2445, 0.9624, 0.5575], ["Y", 0.8656, 0.3184, 0.6845], ["O", 0.6846, 0.9954, 0.7038], ["Y", 0.8306, 0.1079, 0.5759], ["O", 0.3613, 0.5515, 0.9362], ["Y", 0.9344, 0.0937, 0.936], ["O", 0.106, 0.5888, 0.8392], ["O", 0.4167, 0.0187, 0.8493], ["O", 0.0935, 0.8335, 0.8498], ["O", 0.4764, 0.4097, 0.5829], ["O", 0.2537, 0.1928, 0.8554], ["O", 0.8916, 0.9155, 0.7407], ["Y", 0.0984, 0.3012, 0.7371], ["O", 0.2243, 0.9885, 0.6481], ["Y", 0.0587, 0.0164, 0.7503], ["Y", 0.7367, 0.2123, 0.8634], ["O", 0.6114, 0.7217, 0.9606], ["O", 0.9709, 0.976, 0.573], ["O", 0.2591, 0.7923, 0.4858], ["Y", 0.7408, 0.5511, 0.8742], ["Y", 0.4501, 0.7626, 0.4954], ["O", 0.7626, 0.5525, 0.805], ["Y", 0.6951, 0.3768, 0.5894], ["O", 0.9406, 0.7698, 0.9464], ["O", 0.9673, 0.6692, 0.7741], ["Y", 0.2288, 0.443, 0.8434], ["O", 0.0508, 0.0267, 0.4855], ["Y", 0.8299, 0.8692, 0.6778], ["O", 0.1334, 0.3616, 0.8955], ["Y", 0.4944, 0.0402, 0.9213], ["Y", 0.3297, 0.5285, 0.7266], ["Y", 0.1563, 0.7157, 0.7894], ["O", 0.1059, 0.3561, 0.8028], ["O", 0.8266, 0.2073, 0.4934], ["O", 0.5803, 0.7332, 0.7887], ["Y", 0.6925, 0.3704, 0.7843], ["O", 0.1748, 0.8632, 0.7456], ["Y", 0.5389, 0.3673, 0.6946], ["Y", 0.9531, 0.4917, 0.8064], ["O", 0.7954, 0.2352, 0.6286], ["Y", 0.4802, 0.4646, 0.5165], ["O", 0.0628, 0.2254, 0.9661], ["O", 0.3719, 0.6222, 0.5393], ["O", 0.4042, 0.283, 0.9535], ["Y", 0.6545, 0.8556, 0.5898], ["O", 0.5251, 0.4525, 0.758], ["O", 0.6772, 0.4471, 0.6541], ["O", 0.8627, 0.2966, 0.8177], ["Y", 0.0153, 0.2348, 0.4985], ["O", 0.4441, 0.9528, 0.4703], ["O", 0.4128, 0.3993, 0.8515], ["Y", 0.638, 0.1027, 0.6525], ["O", 0.7726, 0.7268, 0.6222], ["O", 0.9314, 0.1698, 0.7321], ["O", 0.8859, 0.3779, 0.9897], ["Y", 0.2699, 0.181, 0.675], ["Y", 0.079, 0.3642, 0.6093], ["O", 0.7366, 0.924, 0.8041], ["O", 0.9643, 0.4925, 0.6518], ["O", 0.5497, 0.1995, 0.8897], ["Y", 0.1782, 0.8091, 0.6797], ["Y", 0.3719, 0.5795, 0.6091], ["O", 0.1947, 0.1374, 0.7336], ["Y", 0.271, 0.0277, 0.4967], ["O", 0.6294, 0.1874, 0.572], ["O", 0.8959, 0.2544, 0.9019], ["O", 0.9972, 0.7044, 0.5442], ["Y", 0.0333, 0.2232, 0.8475], ["O", 0.0131, 0.2228, 0.565], ["O", 0.7448, 0.9592, 0.5392], ["O", 0.4058, 0.1376, 0.5297], ["O", 0.5176, 0.9923, 0.6175], ["Y", 0.2255, 0.2173, 0.9277], ["Y", 0.3731, 0.8815, 0.6002], ["Y", 0.9777, 0.4029, 0.9315], ["O", 0.8377, 0.753, 0.8706], ["O", 0.4038, 0.7556, 0.8504], ["Y", 0.2151, 0.9958, 0.8593], ["Y", 0.514, 0.4077, 0.9094], ["O", 0.3043, 0.576, 0.7912], ["Y", 0.7677, 0.7392, 0.7731], ["O", 0.0466, 0.0518, 0.8154]]}, "structure_after_r2scan": {"lattice_angstrom": [[11.336, 0.0, 0.0], [0.0, 11.336, 0.0], [0.0, 0.0, 32.81]], "sites_fractional": [["Ga", 0.9939, 0.9877, 0.4331], ["Ga", 0.2846, 0.2823, 0.4374], ["Ga", 0.0254, 0.5018, 0.4342], ["Ga", 0.215, 0.7286, 0.4346], ["Ga", 0.5169, 0.0142, 0.4255], ["Ga", 0.7453, 0.2036, 0.4455], ["Ga", 0.4842, 0.4982, 0.4266], ["Ga", 0.7824, 0.7603, 0.4385], ["As", 0.1371, 0.3724, 0.39], ["As", 0.377, 0.1348, 0.3893], ["As", 0.1266, 0.8752, 0.3895], ["As", 0.3645, 0.6321, 0.3879], ["As", 0.6357, 0.3697, 0.3962], ["As", 0.8784, 0.127, 0.3916], ["As", 0.6343, 0.865, 0.3916], ["As", 0.8813, 0.6188, 0.3925], ["Ga", 0.0024, 0.252, 0.347], ["Ga", 0.2536, 0.0033, 0.3464], ["Ga", 0.9986, 0.7485, 0.3466], ["Ga", 0.249, 0.5009, 0.3446], ["Ga", 0.508, 0.2566, 0.3472], ["Ga", 0.7523, 0.9989, 0.3472], ["Ga", 0.5015, 0.7515, 0.3463], ["Ga", 0.7498, 0.4968, 0.3486], ["As", 0.125, 0.125, 0.3023], ["As", 0.375, 0.375, 0.3023], ["As", 0.125, 0.625, 0.3023], ["As", 0.375, 0.875, 0.3023], ["As", 0.625, 0.125, 0.3023], ["As", 0.875, 0.375, 0.3023], ["As", 0.625, 0.625, 0.3023], ["As", 0.875, 0.875, 0.3023], ["Ga", 0.0, 0.0, 0.2591], ["Ga", 0.25, 0.25, 0.2591], ["Ga", 0.0, 0.5, 0.2591], ["Ga", 0.25, 0.75, 0.2591], ["Ga", 0.5, 0.0, 0.2591], ["Ga", 0.75, 0.25, 0.2591], ["Ga", 0.5, 0.5, 0.2591], ["Ga", 0.75, 0.75, 0.2591], ["As", 0.125, 0.375, 0.216], ["As", 0.375, 0.125, 0.216], ["As", 0.125, 0.875, 0.216], ["As", 0.375, 0.625, 0.216], ["As", 0.625, 0.375, 0.216], ["As", 0.875, 0.125, 0.216], ["As", 0.625, 0.875, 0.216], ["As", 0.875, 0.625, 0.216], ["Ga", 0.0, 0.25, 0.1728], ["Ga", 0.25, 0.0, 0.1728], ["Ga", 0.0, 0.75, 0.1728], ["Ga", 0.25, 0.5, 0.1728], ["Ga", 0.5, 0.25, 0.1728], ["Ga", 0.75, 0.0, 0.1728], ["Ga", 0.5, 0.75, 0.1728], ["Ga", 0.75, 0.5, 0.1728], ["As", 0.125, 0.125, 0.1296], ["As", 0.375, 0.375, 0.1296], ["As", 0.125, 0.625, 0.1296], ["As", 0.375, 0.875, 0.1296], ["As", 0.625, 0.125, 0.1296], ["As", 0.875, 0.375, 0.1296], ["As", 0.625, 0.625, 0.1296], ["As", 0.875, 0.875, 0.1296], ["Ga", 0.0029, 0.9949, 0.0836], ["Ga", 0.2457, 0.2534, 0.0852], ["Ga", 0.9992, 0.5039, 0.0837], ["Ga", 0.2491, 0.7517, 0.083], ["Ga", 0.4925, 0.0051, 0.0878], ["Ga", 0.7441, 0.2553, 0.087], ["Ga", 0.496, 0.5004, 0.0842], ["Ga", 0.7565, 0.7465, 0.0855], ["As", 0.1482, 0.3997, 0.0412], ["As", 0.358, 0.1109, 0.0418], ["As", 0.1265, 0.8663, 0.032], ["As", 0.3795, 0.632, 0.0382], ["As", 0.6107, 0.3667, 0.04], ["As", 0.8703, 0.1288, 0.0455], ["As", 0.6291, 0.886, 0.049], ["As", 0.8639, 0.6169, 0.037], ["Ga", 0.9955, 0.2767, 0.0148], ["Ga", 0.2918, 0.9586, 0.9889], ["Ga", 0.0109, 0.7145, 0.9915], ["Ga", 0.2576, 0.5545, 0.9798], ["Ga", 0.4843, 0.2298, 0.9993], ["Ga", 0.7094, 0.0367, 0.0053], ["Ga", 0.5179, 0.7684, 0.003], ["Ga", 0.7464, 0.4639, 0.9929], ["O", 0.52, 0.7106, 0.6139], ["Y", 0.6345, 0.6278, 0.6607], ["O", 0.1091, 0.606, 0.9606], ["O", 0.8848, 0.8809, 0.4513], ["O", 0.9233, 0.5167, 0.8832], ["O", 0.833, 0.0283, 0.8801], ["O", 0.6272, 0.1775, 0.803], ["Y", 0.9431, 0.6356, 0.6071], ["O", 0.2802, 0.3551, 0.7112], ["Y", 0.7591, 0.0771, 0.7539], ["O", 0.2761, 0.7346, 0.6305], ["O", 0.7656, 0.6947, 0.7081], ["O", 0.996, 0.7601, 0.6637], ["O", 0.7769, 0.7112, 0.4923], ["O", 0.2977, 0.0302, 0.9362], ["Y", 0.9041, 0.9141, 0.837], ["O", 0.7879, 0.9804, 0.9614], ["O", 0.2011, 0.21, 0.4777], ["O", 0.5526, 0.5883, 0.8813], ["O", 0.4638, 0.2157, 0.6584], ["Y", 0.425, 0.2222, 0.5882], ["O", 0.6928, 0.2671, 0.7204], ["O", 0.1598, 0.5226, 0.584], ["Y", 0.9699, 0.6039, 0.7088], ["O", 0.9682, 0.4262, 0.4804], ["O", 0.3924, 0.3902, 0.4588], ["Y", 0.5419, 0.8777, 0.8302], ["O", 0.6987, 0.4605, 0.9391], ["O", 0.6541, 0.3827, 0.855], ["O", 0.5011, 0.87, 0.5455], ["O", 0.2353, 0.2294, 0.6078], ["O", 0.5219, 0.5978, 0.4701], ["O", 0.4516, 0.5402, 0.6744], ["O", 0.5824, 0.882, 0.8959], ["O", 0.1284, 0.6075, 0.4595], ["Y", 0.7521, 0.8238, 0.9279], ["O", 0.0875, 0.0793, 0.8977], ["Y", 0.1228, 0.0603, 0.5936], ["Y", 0.0209, 0.6859, 0.89], ["O", 0.9365, 0.4317, 0.7388], ["Y", 0.4531, 0.7167, 0.9138], ["O", 0.6167, 0.1106, 0.4563], ["O", 0.6652, 0.4461, 0.5273], ["O", 0.1648, 0.6295, 0.7183], ["Y", 0.5713, 0.0509, 0.5196], ["Y", 0.8291, 0.533, 0.5129], ["O", 0.7652, 0.9788, 0.625], ["O", 0.5849, 0.1113, 0.978], ["Y", 0.1668, 0.6337, 0.5272], ["O", 0.8642, 0.4795, 0.575], ["Y", 0.4447, 0.204, 0.8341], ["O", 0.4098, 0.8557, 0.97], ["Y", 0.4803, 0.5825, 0.8171], ["O", 0.0662, 0.2705, 0.668], ["Y", 0.9102, 0.869, 0.5189], ["O", 0.2422, 0.9626, 0.5577], ["Y", 0.863, 0.3149, 0.685], ["O", 0.6823, 0.9932, 0.7032], ["Y", 0.8281, 0.1045, 0.5754], ["O", 0.3589, 0.5493, 0.9363], ["Y", 0.9344, 0.0872, 0.9355], ["O", 0.1036, 0.5835, 0.8391], ["O", 0.4131, 0.0148, 0.8489], ["O", 0.0929, 0.8287, 0.8491], ["O", 0.4728, 0.4089, 0.5829], ["O", 0.2519, 0.1912, 0.8544], ["O", 0.8904, 0.9165, 0.7397], ["Y", 0.0954, 0.3008, 0.737], ["O", 0.2179, 0.9872, 0.6484], ["Y", 0.0573, 0.015, 0.7494], ["Y", 0.7339, 0.2051, 0.8634], ["O", 0.6119, 0.722, 0.9598], ["O", 0.968, 0.9719, 0.5724], ["O", 0.2552, 0.789, 0.4859], ["Y", 0.7377, 0.5467, 0.8744], ["Y", 0.4456, 0.7603, 0.4959], ["O", 0.7592, 0.5465, 0.8051], ["Y", 0.6956, 0.3736, 0.59], ["O", 0.9408, 0.7748, 0.9455], ["O", 0.9628, 0.6677, 0.7749], ["Y", 0.2259, 0.4368, 0.8435], ["O", 0.0481, 0.025, 0.4853], ["Y", 0.8261, 0.8663, 0.6778], ["O", 0.1282, 0.3568, 0.8951], ["Y", 0.4916, 0.0356, 0.922], ["Y", 0.3277, 0.527, 0.7269], ["Y", 0.1536, 0.7117, 0.7897], ["O", 0.1013, 0.3523, 0.8029], ["O", 0.8222, 0.2017, 0.4947], ["O", 0.5762, 0.7263, 0.7893], ["Y", 0.6898, 0.3646, 0.7848], ["O", 0.1735, 0.8615, 0.7462], ["Y", 0.5352, 0.3639, 0.6948], ["Y", 0.9503, 0.4884, 0.8068], ["O", 0.7964, 0.2329, 0.6282], ["Y", 0.4803, 0.4631, 0.5168], ["O", 0.0592, 0.2214, 0.9655], ["O", 0.3674, 0.6194, 0.5399], ["O", 0.4017, 0.2804, 0.9532], ["Y", 0.651, 0.8518, 0.5901], ["O", 0.5211, 0.4462, 0.7582], ["O", 0.6744, 0.4429, 0.6542], ["O", 0.8592, 0.2905, 0.8176], ["Y", 0.0114, 0.2315, 0.4978], ["O", 0.4412, 0.9508, 0.4707], ["O", 0.4112, 0.3958, 0.8518], ["Y", 0.6349, 0.0998, 0.6517], ["O", 0.7711, 0.7227, 0.6223], ["O", 0.9293, 0.1691, 0.7319], ["O", 0.8855, 0.3774, 0.9901], ["Y", 0.2635, 0.1823, 0.6742], ["Y", 0.0685, 0.3626, 0.6087], ["O", 0.734, 0.9177, 0.8031], ["O", 0.9599, 0.4907, 0.653], ["O", 0.5474, 0.1941, 0.8897], ["Y", 0.1759, 0.8068, 0.6805], ["Y", 0.3706, 0.5778, 0.6094], ["O", 0.1921, 0.1372, 0.7331], ["Y", 0.2683, 0.0269, 0.4966], ["O", 0.6248, 0.1833, 0.5737], ["O", 0.8918, 0.2476, 0.9017], ["O", 0.9898, 0.6982, 0.5432], ["Y", 0.0296, 0.2177, 0.8472], ["O", 0.0088, 0.2184, 0.5644], ["O", 0.7403, 0.9558, 0.5392], ["O", 0.4029, 0.1374, 0.53], ["O", 0.5164, 0.9832, 0.6192], ["Y", 0.2228, 0.2138, 0.9273], ["Y", 0.3692, 0.8799, 0.6003], ["Y", 0.9718, 0.3963, 0.9308], ["O", 0.8368, 0.748, 0.8696], ["O", 0.4012, 0.7509, 0.8508], ["Y", 0.2124, 0.9933, 0.8577], ["Y", 0.5127, 0.4037, 0.91], ["O", 0.3014, 0.571, 0.7915], ["Y", 0.7624, 0.7323, 0.7738], ["O", 0.0455, 0.0472, 0.8144]]}, "definitions": "The barrier for holes is the channel's valence edge less the insulator's, and that for electrons is the insulator's conduction edge less the channel's. By our own rule, the glass's valence edge passes over one filled level for every 20 anions, which in oxides usually puts it 0.2 to 0.7 eV under the highest, and with nitrogen can put it further. Its conduction edge passes over up to as many empty levels that are spread over fewer than ten atoms.", "run_times": ["r²SCAN and HSE06 on the channel's crystal in our DFT code (8 atoms): 46 s on 16 vCPUs (Intel Xeon).", "melt, quench and vibrations of the glass with PET-MAD, 6 runs (100 atoms): 794 to 1,457 s each on 4 vCPUs (AMD EPYC, Intel Xeon).", "r²SCAN relaxation of the glass in our DFT code, 6 runs (100 atoms): 71 to 793 s each on 16 vCPUs (AMD EPYC, Intel Xeon).", "levels of the glass in our DFT code, once with HSE06 and twice with dielectric-dependent PBE0, 6 runs (100 atoms): 268 to 374 s each on 16 vCPUs (AMD EPYC, Intel Xeon).", "melt and quench of the insulator on the channel with PET-MAD, 10 runs (225 atoms): 524 to 1,222 s each on 16 vCPUs (AMD EPYC, Intel Xeon).", "r²SCAN relaxation of the stack in our DFT code, 10 runs (225 atoms): 212 to 757 s each on 16 vCPUs (AMD EPYC, Intel Xeon)."]}